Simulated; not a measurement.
{"series": "Re on C's site in diamond, at each charge, as a scatterer of heat", "what_changes": "the charge", "about": "These values are gathered from the members' own records, and the series may have further members that aren't given here. A pair of members is compared in the methods that have both. The methods disagree on it if two put it in opposite orders, each by more than any stated margin, and it's otherwise too close to tell if one is within that margin. Signs are counted likewise. A percentage is null where the mean size is within the margin. Agreement between methods doesn't show that they're right.", "quantities": [{"quantity": "the thermal resistivity that 1e20 defects per cm³ add at 300 K, in m K/kW", "methods_and_checks": ["Each value is from VASP's force constants in that method, our T-matrix for one defect, and phono3py's Boltzmann equation, with our own sum over the three lowest branches. HSE06 and PBEsol take part of their force constants from r²SCAN, so the three aren't independent. Scattering by free carriers is left out, and for dopants that give them the measured added resistivity is typically four times r²SCAN's. For other impurities r²SCAN's is typically off by a factor of 1.6, either way. Both missed our pass mark of 1.5. Defects nearly always lower the conductivity, so the tally of signs says little here."], "members": [{"member": "a charge of +1", "r²SCAN": 2.06, "HSE06": 1.94, "PBEsol": 2.05}, {"member": "a charge of −1", "r²SCAN": 1.89, "HSE06": 1.77, "PBEsol": 1.85}], "agreement": {"all methods": {"on_each_member's_sign": {"agree": 2, "disagree": 0}, "on_each_pair's_order": {"agree": 1, "disagree": 0}}, "HSE06 against r²SCAN": {"on_each_member's_sign": {"agree": 2, "disagree": 0}, "on_each_pair's_order": {"agree": 1, "disagree": 0}, "mean_difference": -0.12, "mean_absolute_difference_as_percent_of_the_mean_size": 6.1, "mean_absolute_difference_in_changes_between_members_as_percent_of_their_mean_size": 0.0}, "PBEsol against r²SCAN": {"on_each_member's_sign": {"agree": 2, "disagree": 0}, "on_each_pair's_order": {"agree": 1, "disagree": 0}, "mean_difference": -0.025, "mean_absolute_difference_as_percent_of_the_mean_size": 1.3, "mean_absolute_difference_in_changes_between_members_as_percent_of_their_mean_size": 17.6}}}, {"quantity": "the fall in the conductivity, as a mean over directions, at 300 K with 1e20 defects per cm³, in per cent", "methods_and_checks": ["Each value is from VASP's force constants in that method, our T-matrix for one defect, and phono3py's Boltzmann equation, with our own sum over the three lowest branches. HSE06 and PBEsol take part of their force constants from r²SCAN, so the three aren't independent. Scattering by free carriers is left out, and for dopants that give them the measured added resistivity is typically four times r²SCAN's. For other impurities r²SCAN's is typically off by a factor of 1.6, either way. Both missed our pass mark of 1.5. Defects nearly always lower the conductivity, so the tally of signs says little here."], "members": [{"member": "a charge of +1", "r²SCAN": 82.3, "HSE06": 83.0, "PBEsol": 82.0}, {"member": "a charge of −1", "r²SCAN": 81.0, "HSE06": 81.6, "PBEsol": 80.4}], "agreement": {"margin": 1.0, "all methods": {"on_each_member's_sign": {"agree": 2, "disagree": 0}, "on_each_pair's_order": {"agree": 1, "disagree": 0}}, "HSE06 against r²SCAN": {"on_each_member's_sign": {"agree": 2, "disagree": 0}, "on_each_pair's_order": {"agree": 1, "disagree": 0}, "mean_difference": 0.65, "mean_absolute_difference_as_percent_of_the_mean_size": 0.8, "mean_absolute_difference_in_changes_between_members_as_percent_of_their_mean_size": 7.7}, "PBEsol against r²SCAN": {"on_each_member's_sign": {"agree": 2, "disagree": 0}, "on_each_pair's_order": {"agree": 1, "disagree": 0}, "mean_difference": -0.45, "mean_absolute_difference_as_percent_of_the_mean_size": 0.6, "mean_absolute_difference_in_changes_between_members_as_percent_of_their_mean_size": 23.1}}}, {"quantity": "the guest's mean stiffness against being moved alone, as a change in per cent from that of the atom that it replaces", "methods_and_checks": ["Each value is from VASP's force constants in that method, our T-matrix for one defect, and phono3py's Boltzmann equation, with our own sum over the three lowest branches. HSE06 and PBEsol take part of their force constants from r²SCAN, so the three aren't independent. Scattering by free carriers is left out, and for dopants that give them the measured added resistivity is typically four times r²SCAN's. For other impurities r²SCAN's is typically off by a factor of 1.6, either way. Both missed our pass mark of 1.5."], "members": [{"member": "a charge of +1", "r²SCAN": 14.0, "HSE06": 7.0, "PBEsol": 11.0}, {"member": "a charge of −1", "r²SCAN": 27.0, "HSE06": 19.0, "PBEsol": 21.0}], "agreement": {"margin": 2.0, "all methods": {"on_each_member's_sign": {"agree": 2, "disagree": 0}, "on_each_pair's_order": {"agree": 1, "disagree": 0}}, "HSE06 against r²SCAN": {"on_each_member's_sign": {"agree": 2, "disagree": 0}, "on_each_pair's_order": {"agree": 1, "disagree": 0}, "mean_difference": -7.5, "mean_absolute_difference_as_percent_of_the_mean_size": 36.6, "mean_absolute_difference_in_changes_between_members_as_percent_of_their_mean_size": 7.7}, "PBEsol against r²SCAN": {"on_each_member's_sign": {"agree": 2, "disagree": 0}, "on_each_pair's_order": {"agree": 1, "disagree": 0}, "mean_difference": -4.5, "mean_absolute_difference_as_percent_of_the_mean_size": 22.0, "mean_absolute_difference_in_changes_between_members_as_percent_of_their_mean_size": 23.1}}}]}